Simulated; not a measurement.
{"formula": "BaCaSiS4", "space_group": "P2_1/m", "property": "surface energy and band edges", "of": {"face": "(1 0 -1)", "termination": "Ca, with 3 S at 0.36 Å beneath it as cut"}, "method": {"name": "r²SCAN+rVV10 on a slab, with HSE06 for the band edges that are marked so", "program": "dft", "known_error": "In our tests on ten faces, ionisation energies were on average 0.4 eV off in HSE06 and 0.8 in r²SCAN, and up to 1.1 and 1.7 too low (MgO), and seven faces' affinities 0.3 and 0.4 eV off on average, and up to 0.9 and 1.2; the surface energy is untested."}, "notes": ["The cut breaks 6.8 Ca–S (2.96 Å) and 3.4 Ba–S (3.17 Å) bonds per nm², for the two new faces together.", "The slab is bare and stoichiometric. A learned potential (PET-OMat) chose its cut and starting positions, from which r²SCAN+rVV10 relaxed it, with its middle held. A reconstruction may have been missed.", "The remaining notes are on the crystal's structure and ground state.", "The gap in r²SCAN+rVV10 is typically 20 to 30% too narrow, by our tests."], "structure": {"cell": {"a": 6.485, "b": 6.642, "c": 8.358, "beta": 108.11}, "sites": [["Ba", "2e", 0.2291, 0.25, 0.43], ["Ca", "2e", 0.2722, 0.25, 0.9484], ["Si", "2e", 0.7169, 0.25, 0.8149], ["S", "2e", 0.9057, 0.25, 0.6468], ["S", "2e", 0.909, 0.25, 0.0683], ["S", "4f", 0.4973, 0.5001, 0.2345]], "relaxed_in": "r²SCAN+rVV10", "starting_structure": "a calculated one from the Alexandria database", "slab": {"atoms": 42, "thickness_A": 17.5, "surface_cell": {"a": 6.64, "b": 8.84, "gamma": 90.0}}}, "values": {"surface_energy_J_per_m2": 0.41, "ionisation_energy_eV": 4.83, "electron_affinity_eV": 1.84, "ionisation_energy_hse06_eV": 5.17, "electron_affinity_hse06_eV": 1.55, "gap_at_face_eV": 2.99, "tensile_surface_stress_averaged_over_directions_N_per_m": 0.3, "outer_atoms_move_out_from_slab_middle_A": {"Ca": -0.31}}, "ground_state": {"method": "r²SCAN+rVV10", "program": "dft", "energy_above_hull_meV_per_atom": 0, "magnetic_order": "none"}, "run_times": {"this_property": ["The learned potential PET-OMat, first guess at the structure, which DFT may not use (14 atoms): 11 s on 4 vCPUs (AMD EPYC).", "The learned potential PET-OMat, screening and relaxations of candidate slabs, 3 runs (at most 128 atoms): from 48 s (1 face) to 5.8 min (13 faces) on 16 vCPUs (AMD EPYC), summing to 7.7 min.", "r²SCAN+rVV10 relaxation in a fixed cell, 6 runs (cell with vacuum): from 14 s (28 atoms, 6 k-points, 5 steps) to 22 s (42 atoms, 9 k-points, 5 steps) on 16 vCPUs (AMD EPYC), summing to 1.9 min.", "r²SCAN+rVV10 single point, 6 runs (cell with vacuum): from 12 s (28 atoms, 12 k-points) to 23 s (42 atoms, 16 k-points) on 16 vCPUs (AMD EPYC), summing to 96 s.", "r²SCAN+rVV10 single point, 6 runs: from 14 s (14 atoms, 48 k-points) to 24 s (14 atoms, 4×4×4 k-mesh) on 4 vCPUs (AMD EPYC), summing to 1.8 min.", "r²SCAN+rVV10 single point with band energies, 3 runs (42 atoms, cell with vacuum): from 37 s (16 k-points, bands at 16 k-points) to 49 s (12 k-points, bands at 20 k-points) on 16 vCPUs, summing to 2.1 min.", "r²SCAN+rVV10 single point with band energies, 2 runs (14 atoms, bands at 1 k-point): 10 s (30 k-points) and 10 s (24 k-points) on 4 vCPUs (AMD EPYC).", "HSE06 single point with band energies (14 atoms, 30 k-points, bands at 2 k-points): 21 s on 16 vCPUs (AMD EPYC).", "HSE06 single point, 3 runs (28 atoms, 4 k-points, cell with vacuum): 21 to 26 s each on 16 vCPUs (AMD EPYC), summing to 70 s.", "Together these used 4.1 vCPU-hours.", "These runs were for 3 cuts of its faces together."]}}